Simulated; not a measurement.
{"material": "amorphous Si₂₁Ge₁₇Te₆₂", "family": "selector and phase-change alloys", "design": {"base": "Te", "second": "Ge", "second_percent": 17, "third": "Si", "third_percent": 21, "fourth": null, "fourth_percent": 0}, "nominal_atomic_percent": {"Ge": 17.0, "Si": 21.0, "Te": 62.0}, "method": "One cell of this glass, which learned potentials quenched from the melt and DFT then relaxed. One cell's values scatter about the glass's. The melts were cooled under a load, which was chosen to bring six trial glasses near their measured densities. So fast a quench leaves more disorder than a real glass has, and the composition may really crystallise or unmix. VASP then calculated the cells in r²SCAN+rVV10 at one k-point, without spin. A cell counts as relaxed if no force is over 0.15 eV/Å. A learned potential proposes how the ions follow a strain or a field, and directions in which it slides are pinned. That can leave one cell's modulus a fifth too high. The moduli are Voigt's averages, an upper bound. Neighbours are counted within 0.4 Å of the sum of their covalent radii but not across four-membered rings, and their means are over the atoms. The mean bond length averages each kind of bond's median. The formation energy is from the elements' crystals and molecules, whose runs had their own cutoff and k-meshes, with no correction. The electrons' responses are plain r²SCAN's. The spectrum is of independent electrons on a finer mesh, with the empty bands raised by HSE06's shift. Tauc's line is fitted where α is 100,000 to 400,000 per cm. The index is at 1550 nm, from that spectrum alone. The index leaves out the defects' absorption, below the Tauc gap or under 0.25 eV in r²SCAN. A nearly gapless cell's index can be a fifth from the others'.", "check_against_measurements": {"summary": "Against measurements on chalcogenide films and glasses, this method's mean error, and its root-mean-square error in a change, were: density 3% low and 4% (32 cases, and 1 with no value); Young's modulus 14% low and 20% (32 cases); index 7% high and 11% (18 cases); dielectric constant κ 4% high and 24% (8 cases, and 2 with no value); Tauc gap 22% low and 29% (27 cases). Over amorphous materials of all sorts, they were 1% high and 2% for 50 bond lengths, and 1% high and 13% for 53 coordination numbers. Between like materials the Tauc gap did no better than predicting no change. There were too few cases to judge dielectric constant κ. No formation energy or thermal conductivity was compared.", "properties": {"density": {"bar": "met", "least_change_taken_as_resolved": "10%"}, "Young's modulus": {"bar": "missed, with an error in a change of 20%, against a bar of 13% and 44% for predicting no change", "least_change_taken_as_resolved": "22%"}, "refractive index": {"bar": "missed, with an error in a change of 11%, against a bar of 3.5% and 22% for predicting no change", "least_change_taken_as_resolved": "13%"}, "mean bond length": {"bar": "missed, with an error in a change of 2.7% among films, against a bar of 2% and 22% for predicting no change", "least_change_taken_as_resolved": "4%"}, "mean coordination number": {"bar": "missed, with an error in a change of 13% (15% among films), against a bar of 10% and 69% for predicting no change", "least_change_taken_as_resolved": "17%"}}, "failed": {"Tauc gap, between like materials": "an error in a change of 29%, against a bar of 9% and 24% for predicting no change"}}, "atoms_in_the_cell": {"Ge": 17, "Si": 21, "Te": 62}, "density_g_per_cm3": 4.8, "youngs_modulus_gpa": 21.538, "mean_coordination": 2.76, "mean_bond_length_angstrom": 2.6, "formation_energy_ev_per_atom": 0.029, "static_dielectric_constant": 15.942, "refractive_index": 3.591, "tauc_gap_ev": 0.972, "bulk_modulus_gpa": 15.772, "shear_modulus_gpa": 8.463, "electronic_dielectric_constant": 10.606, "hse06_gap_between_levels_at_gamma_ev": 0.811, "failures": [], "structure_from_the_learned_potential": {"cubic_cell_side_angstrom": 14.97, "positions_angstrom": {"Ge": [[4.758, 13.104, 1.325], [7.046, 14.767, 13.815], [2.688, 1.393, 2.251], [9.744, 2.118, 2.35], [5.56, 3.185, 9.668], [11.525, 11.888, 13.542], [9.016, 9.285, 3.233], [13.756, 3.482, 11.436], [10.32, 3.602, 9.309], [11.689, 3.823, 5.201], [11.407, 0.784, 13.324], [13.83, 3.268, 2.929], [1.335, 2.555, 13.867], [0.606, 11.838, 13.624], [0.921, 0.202, 5.561], [4.339, 10.043, 11.228], [11.19, 8.712, 0.553]], "Si": [[3.859, 6.825, 3.213], [12.353, 10.131, 4.44], [12.922, 9.38, 6.619], [8.077, 12.023, 1.283], [8.871, 13.41, 7.79], [0.509, 11.589, 5.362], [5.591, 12.801, 13.981], [6.481, 10.72, 8.989], [8.632, 5.943, 2.564], [7.27, 3.575, 12.755], [2.758, 8.743, 0.107], [3.418, 1.445, 8.019], [4.461, 6.306, 6.406], [5.294, 5.525, 10.04], [12.426, 8.457, 12.519], [9.74, 11.367, 7.042], [3.073, 14.196, 5.371], [13.414, 14.622, 12.567], [9.689, 1.154, 6.342], [12.342, 6.508, 9.181], [1.897, 5.815, 2.395]], "Te": [[10.57, 11.736, 1.257], [10.529, 11.878, 4.708], [11.579, 10.448, 8.499], [11.793, 0.912, 0.946], [10.907, 4.638, 2.639], [1.277, 2.313, 6.966], [5.498, 2.627, 7.168], [10.645, 0.128, 8.461], [7.937, 2.441, 10.56], [8.064, 7.098, 4.658], [7.397, 14.513, 1.439], [0.447, 9.579, 6.906], [2.953, 3.814, 1.119], [12.08, 6.524, 14.011], [0.72, 7.42, 0.837], [2.886, 6.251, 10.135], [4.223, 12.594, 11.843], [0.234, 0.813, 3.087], [14.288, 13.809, 14.769], [2.409, 11.247, 0.519], [4.891, 7.849, 1.125], [0.049, 1.196, 11.349], [2.639, 8.501, 12.544], [13.524, 4.264, 8.936], [10.037, 6.195, 10.099], [13.882, 8.075, 10.472], [6.827, 11.073, 3.185], [6.421, 6.556, 8.018], [13.147, 12.729, 10.923], [5.562, 2.007, 13.724], [3.983, 10.293, 8.64], [7.583, 10.035, 6.85], [2.347, 5.488, 7.545], [12.363, 6.906, 6.665], [9.187, 3.638, 6.534], [7.831, 14.519, 5.751], [13.871, 3.213, 0.078], [9.446, 14.211, 12.65], [0.322, 4.963, 13.028], [7.272, 13.04, 9.693], [6.357, 5.914, 12.306], [14.371, 13.435, 6.679], [4.834, 4.779, 4.39], [7.029, 4.226, 1.625], [3.735, 13.943, 7.745], [11.239, 3.167, 12.242], [0.281, 5.152, 4.157], [3.595, 1.749, 10.525], [7.336, 11.012, 14.039], [13.693, 10.041, 14.143], [3.933, 8.443, 5.149], [4.487, 0.862, 4.098], [10.288, 9.753, 12.305], [2.847, 11.928, 4.391], [3.055, 14.882, 0.173], [14.289, 11.123, 3.209], [1.015, 12.434, 11.119], [9.044, 3.908, 14.537], [11.453, 1.142, 4.516], [11.918, 8.012, 3.166], [8.637, 7.812, 0.834], [6.815, 9.261, 11.041]]}}, "structure_relaxed_by_dft": {"cubic_cell_side_angstrom": 14.989, "positions_angstrom": {"Ge": [[4.853, 13.159, 1.522], [7.019, 14.767, 13.929], [2.822, 1.506, 2.424], [9.779, 2.123, 2.339], [5.431, 3.168, 9.764], [11.529, 11.96, 13.473], [9.041, 9.211, 3.234], [13.565, 4.208, 11.592], [10.383, 3.593, 9.217], [11.739, 3.803, 5.031], [11.271, 0.843, 13.335], [13.935, 3.322, 2.946], [1.24, 2.221, 13.733], [0.684, 11.904, 13.515], [0.909, 0.108, 5.604], [4.373, 9.982, 11.374], [11.334, 8.688, 0.506]], "Si": [[3.907, 6.876, 3.3], [12.382, 10.202, 4.281], [12.962, 9.392, 6.427], [8.146, 11.991, 1.287], [8.944, 13.363, 7.843], [0.517, 11.49, 5.223], [5.59, 12.794, 14.135], [6.612, 10.584, 9.102], [8.652, 5.924, 2.463], [7.164, 3.603, 12.786], [2.734, 8.79, 0.168], [3.33, 1.34, 8.134], [4.468, 6.284, 6.5], [5.083, 5.488, 10.177], [12.484, 8.5, 12.407], [9.888, 11.36, 7.078], [3.082, 14.136, 5.443], [13.363, 14.82, 12.579], [9.703, 1.14, 6.293], [12.23, 6.525, 9.011], [1.935, 5.898, 2.508]], "Te": [[10.646, 11.765, 1.198], [10.485, 11.852, 4.675], [11.936, 10.662, 8.368], [11.794, 0.963, 0.901], [10.943, 4.659, 2.485], [1.119, 2.14, 7.154], [5.379, 2.578, 7.263], [10.669, 0.148, 8.435], [7.858, 2.591, 10.573], [8.044, 7.002, 4.589], [7.466, 14.485, 1.538], [0.483, 9.311, 6.523], [2.951, 3.869, 1.222], [12.207, 6.548, 13.888], [0.71, 7.629, 1.136], [2.678, 6.247, 10.127], [4.301, 12.565, 11.944], [0.319, 0.871, 3.128], [14.415, 13.912, 14.697], [2.441, 11.301, 0.466], [4.882, 7.9, 1.164], [14.733, 1.655, 11.427], [2.611, 8.419, 12.619], [13.247, 4.225, 8.725], [9.984, 6.149, 10.068], [13.911, 7.926, 10.363], [6.863, 10.965, 3.137], [6.37, 6.454, 8.185], [13.283, 12.909, 10.912], [5.541, 1.974, 13.803], [4.089, 10.24, 8.767], [7.887, 9.787, 7.076], [2.307, 5.434, 7.496], [11.874, 7.122, 6.553], [9.23, 3.621, 6.38], [7.844, 14.486, 5.839], [14.125, 3.461, 0.074], [9.295, 14.293, 12.617], [1.016, 4.892, 13.44], [7.346, 12.94, 9.745], [5.852, 5.787, 12.568], [14.397, 13.272, 6.642], [4.828, 4.794, 4.455], [7.004, 4.284, 1.492], [3.704, 13.864, 7.836], [11.018, 3.149, 12.153], [0.305, 5.202, 4.247], [3.548, 1.609, 10.647], [7.395, 11.05, 14.032], [13.679, 10.182, 14.055], [4.059, 8.466, 5.263], [4.575, 0.783, 4.267], [10.37, 9.833, 12.14], [2.872, 11.912, 4.338], [3.185, 14.94, 0.377], [14.263, 11.334, 3.054], [1.086, 12.621, 10.996], [9.033, 3.953, 14.447], [11.445, 1.069, 4.441], [12.04, 8.016, 3.076], [8.737, 7.828, 0.759], [6.815, 9.09, 11.157]]}}, "run_times": ["melt and quench on a learned NEP in LAMMPS, and an anneal on PET-MAD-S 1.6, 6 runs (100 atoms): 758 to 940 s each on 4 vCPUs (AMD EPYC, Intel Xeon).", "r²SCAN+rVV10 relaxation in VASP, 6 runs (100 atoms): 511 to 1,342 s each on 16 vCPUs (AMD EPYC).", "r²SCAN response to a field in VASP, 3 runs (100 atoms): 2,195 to 3,136 s each on 16 vCPUs (AMD EPYC, Intel Xeon).", "r²SCAN+rVV10 force constants in VASP, 3 runs (100 atoms): 512 to 874 s each on 16 vCPUs (AMD EPYC).", "r²SCAN+rVV10 elastic constants in VASP, 6 runs (100 atoms): 797 to 2,525 s each on 16 vCPUs (AMD EPYC, Intel Xeon).", "HSE06 levels in VASP, 4 runs (100 atoms): 249 to 290 s each on 16 vCPUs (AMD EPYC).", "r²SCAN optical spectrum in VASP, 4 runs (100 atoms): 658 to 926 s each on 16 vCPUs (AMD EPYC).", "r²SCAN response to a field in VASP, with no result: 88 s on 16 vCPUs (AMD EPYC)."]}